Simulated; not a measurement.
{"formula": "YMoC2", "space_group": "Pnma", "property": "electric field gradients and quadrupole couplings", "method": {"name": "r²SCAN", "program": "dft", "known_error": "In our tests on 74 crystals, 83 quadrupole couplings of various elements lay typically 10% from the measured ones, and within 25% four times in five, though small ones can be far off."}, "notes": ["The gradients are for atoms at rest. Vzz is the tensor's principal value of largest size. A coupling is the size of eQVzz/h, for the isotope's tabulated quadrupole moment Q (Stone, IAEA, INDC(NDS)-0833, 2021). A site's number counts its element's sites in the structure's order."], "caution": "Some of these results are doubtful; see the notes after them.", "structure": {"cell": {"a": 5.704, "b": 3.394, "c": 10.758}, "sites": [["Y", "4c", 0.0873, 0.25, 0.1378], ["Mo", "4c", 0.4011, 0.25, 0.8897], ["C", "4c", 0.1573, 0.25, 0.7526], ["C", "4c", 0.221, 0.25, 0.4821]], "relaxed_in": "r²SCAN", "starting_structure": "a calculated one from the Materials Project"}, "values": {"sites": {"Y": {"Vzz_1e21_V_per_m2": -1.72, "asymmetry": 0.39}, "Mo": {"Vzz_1e21_V_per_m2": 6.65, "asymmetry": 0.83, "Vzz_axis": "along b", "isotope": "95Mo", "quadrupole_coupling_size_MHz": 3.54, "highest_NQR_line_MHz": 0.961}, "C1": {"Vzz_1e21_V_per_m2": -1.69, "asymmetry": 0.22}, "C2": {"Vzz_1e21_V_per_m2": 1.11, "asymmetry": 0.42}}}, "ground_state": {"method": "r²SCAN", "program": "dft", "energy_above_hull_meV_per_atom": 29, "magnetic_order": "none"}, "notes_on_the_results": {"notes": ["By Löwdin's projections, Mo's d orbitals hold 4.88 electrons, and dxy + dx²−y² − (dxz + dyz)/2 − dz² is −0.03, with z along the axis of Vzz. These counts move charge from anions to cations, so they compare only between sites with like neighbours, and to about 0.03 electron. A positive imbalance makes Vzz more positive, but uneven p orbitals, which aren't counted, often outweigh it.", "At Y, C1 and C2, a coarser mesh of k-points may change the gradient by up to a quarter, or by 0.04 × 10²¹ V/m² where it is small.", "Where the asymmetry is near 1, Vzz's sign and axis say little."]}, "run_times": {"this_property": ["r²SCAN single point with electric field gradients, 2 runs (16 atoms): 8 s (448 k-points) and 10 s (896 k-points) on 16 vCPUs (AMD EPYC).", "r²SCAN single point (16 atoms, 448 k-points): 11 s on 16 vCPUs (AMD EPYC).", "Together these used 7.7 vCPU-minutes."]}}